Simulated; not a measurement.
{"formula": "DyCl3", "space_group": "Cmcm", "property": "Raman spectrum", "method": {"name": "harmonic modes at Γ, from force constants by displacements in r²SCAN+rVV10, and Born charges and Raman tensors by perturbation theory in r²SCAN, with Placzek's formula for a powder's areas at 532 nm and 300 K, off resonance", "program": "Our DFT code, with our own scripts for the modes, their symmetries and their areas", "known_error": "In our tests on 40 insulators, half of 110 measured Raman lines were met within 1.4%, and nine in ten within 7%; the line of largest area was the one that is measured strongest in 8 of 10 crystals (whose spectra we took from memory), and no efficiency was set against a measured one."}, "notes": ["Strongest means of largest area. Widths aren't calculated, and a narrow line may stand taller.", "Only a few kinds of bond are examined in naming a mode's motion, so it may also stretch others.", "Our tests of these vibrations against measurement had no crystal with a partly filled 4f shell in the core.", "The remaining notes are on the crystal's structure and ground state.", "Dy is calculated as trivalent, with its 4f electrons held in the core, so their moment and levels are left out. Its PAW file is pslibrary's, regenerated with an added f projector that was set by agreement with VASP.", "The gap in r²SCAN+rVV10 is usually too narrow, but the 4f levels that are left out, above all Pr's and Tb's, can really lie inside a wide gap, and make the real one narrower still."], "values": {"lines_allowed_by_symmetry": 12, "strongest_line_cm-1": 261, "strongest_line_percent_of_area": 70, "strongest_line_efficiency_1e-9_per_cm_per_sr": 140, "total_efficiency_1e-9_per_cm_per_sr": 210, "lines": [{"frequency_cm-1": 65, "symmetry": "Ag", "area_percent_of_strongest": 9, "kinetic_energy_and_motion": "Dy 81%, Cl 19%"}, {"frequency_cm-1": 77, "symmetry": "B1g", "area_percent_of_strongest": "<1", "kinetic_energy_and_motion": "Dy 88%"}, {"frequency_cm-1": 100, "symmetry": "B3g", "area_percent_of_strongest": "<1", "kinetic_energy_and_motion": "Dy 58%, Cl 42%"}, {"frequency_cm-1": 130, "symmetry": "B3g", "area_percent_of_strongest": 1, "kinetic_energy_and_motion": "Cl 78%, Dy 22%"}, {"frequency_cm-1": 185, "symmetry": "B1g", "area_percent_of_strongest": 8, "kinetic_energy_and_motion": "Cl 100%"}, {"frequency_cm-1": 194, "symmetry": "B2g", "area_percent_of_strongest": 11, "kinetic_energy_and_motion": "Cl 100%"}, {"frequency_cm-1": 197, "symmetry": "B3g", "area_percent_of_strongest": "<1", "kinetic_energy_and_motion": "Cl 99%"}, {"frequency_cm-1": 213, "symmetry": "B1g", "area_percent_of_strongest": 2, "kinetic_energy_and_motion": "Cl 88%; stretches Dy–Cl"}, {"frequency_cm-1": 214, "symmetry": "Ag", "area_percent_of_strongest": 4, "kinetic_energy_and_motion": "Cl 87%"}, {"frequency_cm-1": 237, "symmetry": "B3g", "area_percent_of_strongest": "<1", "kinetic_energy_and_motion": "Cl 81%, Dy 19%; stretches Dy–Cl"}, {"frequency_cm-1": 261, "symmetry": "Ag", "area_percent_of_strongest": 100, "kinetic_energy_and_motion": "Cl 95%"}, {"frequency_cm-1": 265, "symmetry": "Ag", "area_percent_of_strongest": 6, "kinetic_energy_and_motion": "Cl 99%; stretches Dy–Cl"}], "optical_modes_by_where_symmetry_allows_them": {"Raman": "4Ag + 3B1g + B2g + 4B3g", "infrared": "3B1u + 3B2u + 2B3u", "neither Raman nor infrared": "Au"}, "mean_electronic_permittivity": 3.59}, "structure": {"cell": {"a": 3.781, "b": 11.759, "c": 8.444}, "sites": [["Dy", "4c", 0, 0.2427, 0.25], ["Cl", "4c", 0, 0.5848, 0.25], ["Cl", "8f", 0, 0.1477, 0.5664]], "relaxed_in": "r²SCAN+rVV10", "starting_structure": "a measured one from the Crystallography Open Database"}, "ground_state": {"method": "r²SCAN+rVV10", "program": "our DFT code", "energy_above_hull_meV_per_atom": 0, "magnetic_order_without_4f_moments": "none"}, "notes_on_the_results": {"notes": ["In the vibration at 261 cm⁻¹, with the largest move of an atom taken as 0.1 Å, the first-order changes of length include +0.01 to +0.08 Å for Dy–Cl (2.65 to 2.90 Å long, and changing most at 2.65).", "For the three strongest lines, the sites with at least 15% of the kinetic energy are: Cl1 (69%) and Cl2 (26%) in the Ag line at 261 cm⁻¹; Cl2 (100%) in the B2g line at 194 cm⁻¹; Dy (81%) in the Ag line at 65 cm⁻¹. An element's sites are numbered in the structure's order.", "A separate calculation of its harmonic spectrum, by frozen waves, found no imaginary mode at its own wavevectors."]}, "run_times": {"this_property": ["Our DFT code, r²SCAN+rVV10 finite-difference Γ-point phonons with their ground state (8 atoms, 48 k-points): 97 s on 16 vCPUs (AMD EPYC).", "Our DFT code, r²SCAN DFPT permittivity and Born charges with their ground state (8 atoms, 48 k-points, 48-point k-mesh for the field's response in a reduced basis, 240-point k-mesh for the sum of the electric susceptibility): 3.4 min on 4 vCPUs (Intel Xeon Platinum 8259CL).", "Our DFT code, r²SCAN DFPT Raman tensors and χ⁽²⁾ with their ground state (8 atoms, 32 k-points, 256-point k-mesh for the field's response in a reduced basis): 6.7 min on 16 vCPUs (Intel Xeon).", "Together these used 2.4 vCPU-hours."]}}